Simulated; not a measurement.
{"formula": "TlAgBaF6", "space_group": "P312", "property": "electric field gradients and quadrupole couplings", "method": {"name": "r²SCAN", "program": "dft", "known_error": "In our tests on 74 crystals, 83 quadrupole couplings of various elements lay typically 10% from the measured ones, and within 25% four times in five, though small ones can be far off."}, "notes": ["The gradients are for atoms at rest. Vzz is the tensor's principal value of largest size. A coupling is the size of eQVzz/h, for the isotope's tabulated quadrupole moment Q (Stone, IAEA, INDC(NDS)-0833, 2021).", "Spin–orbit coupling is left out, which can move the gradients at and beside Tl. In our tests it moved some heavy elements' by next to nothing, and Bi's in Bi₂Se₃ by over half.", "We haven't compared a gradient at Tl with measurement, so the known error doesn't cover it.", "The remaining notes are on the crystal's structure and ground state.", "r²SCAN puts Cu's and Ag's filled d levels too high, so such a compound's gap is typically 1 to 2 eV too narrow, and can close."], "values": {"sites": {"Tl": {"Vzz_1e21_V_per_m2": 3.35, "asymmetry": 0.0}, "Ag": {"Vzz_1e21_V_per_m2": 2.98, "asymmetry": 0.0}, "Ba": {"Vzz_1e21_V_per_m2": -1.25, "asymmetry": 0.0, "Vzz_axis": "along c", "isotope": "137Ba", "quadrupole_coupling_size_MHz": 7.11, "highest_NQR_line_MHz": 3.56}, "F": {"Vzz_1e21_V_per_m2": 8.38, "asymmetry": 0.52}}}, "structure": {"cell": {"a": 6.034, "c": 5.486}, "sites": [["Tl", "1a", 0, 0, 0], ["Ag", "1c", "1/3", "2/3", 0], ["Ba", "1f", "2/3", "1/3", 0.5], ["F", "6l", 0.2998, 0.0013, 0.779]], "relaxed_in": "r²SCAN", "starting_structure": "a calculated one from the Alexandria database"}, "ground_state": {"method": "r²SCAN", "program": "dft", "energy_above_hull_meV_per_atom": 78, "magnetic_order": "none"}, "run_times": {"this_property": ["r²SCAN single point with electric field gradients (9 atoms, 252 k-points): 16 s on 4 vCPUs (Intel Xeon)."]}}